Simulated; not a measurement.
{"formula": "MnAs", "space_group": "P6_3/mmc", "property": "surface energy and work function", "of": {"face": "(1 0 -1 0)", "termination": "As, with 2 Mn at 1.08 Å beneath it as cut"}, "method": {"name": "r²SCAN on a slab", "program": "dft", "known_error": "In our r²SCAN tests on four faces of Fe and Ni, work functions were 0.25 to 1.0 eV too low, and Fe's mean surface energy matched measurement; other magnets' are untested."}, "notes": ["The slab was started in the crystal's magnetic order, and no other was tried at the face.", "The surface stress is rough: in our test on one face of a metal, it went from 0.8 to 1.9 N/m with the mesh and the thickness.", "The moments are sizes, for each element's outermost atoms, however deep those lie. Each is within a sphere whose radius is about 0.4 of its atom's shortest bond, so a change in that bond at the face changes the value by that alone.", "The cut breaks 18.7 Mn–As (2.59 Å) bonds per nm², for the two new faces together.", "The slab is bare and stoichiometric. A learned potential (PET-OMat) chose its cut and starting positions, from which r²SCAN relaxed it, with its middle held. A reconstruction may have been missed, and no other thickness was tried.", "The remaining notes are on the crystal's structure and ground state.", "r²SCAN can give a metal moments that are too large, or that the real one lacks, and can choose the wrong order.", "r²SCAN's large moments on Mn made several metals' volumes over 5% too large in our tests."], "caution": "Some of these results are doubtful; see the notes after them.", "structure": {"cell": {"a": 3.747, "c": 5.705}, "sites": [["Mn", "2a", 0, 0, 0], ["As", "2c", "1/3", "2/3", 0.25]], "relaxed_in": "r²SCAN", "starting_structure": "a calculated one from the Materials Project", "slab": {"atoms": 16, "thickness_A": 13.0, "surface_cell": {"a": 3.75, "b": 5.7, "gamma": 90.0}}}, "values": {"surface_energy_J_per_m2": 0.88, "work_function_eV": 4.86, "tensile_surface_stress_averaged_over_directions_N_per_m": 0.7, "outer_atoms_move_out_from_slab_middle_A": {"As": -0.04}, "moment_within_spheres_of_topmost_atoms_μB": {"Mn": 3.83}, "their_moment_within_spheres_in_the_crystal_μB": {"Mn": 3.72}}, "ground_state": {"method": "r²SCAN", "program": "dft", "energy_above_hull_meV_per_atom": 0, "magnetic_order": "ferromagnetic"}, "notes_on_the_results": {"notes": ["Relaxed in a learned potential, the crystal itself gains a little by distorting, which may have lowered this surface energy by up to 0.05 J/m².", "The remaining notes are on the crystal's structure and ground state.", "The crystal's relaxation began in space group Pnma with 8 atoms in the primitive cell, and ended within 0.03 Å of the higher symmetry of space group P6_3/mmc."]}, "run_times": {"this_property": ["The learned potential PET-OMat, first guess at the structure, which DFT may not use (8 atoms): 10 s on 4 vCPUs (AMD EPYC).", "The learned potential PET-OMat, screening and relaxations of candidate slabs, 3 runs (at most 96 atoms): from 38 s (1 face) to 1.9 min (13 faces) on 16 vCPUs (Intel Xeon), summing to 3.2 min.", "r²SCAN relaxation in a fixed cell, 4 runs (spin-polarised, cell with vacuum): from 40 s (16 atoms, 70 k-points, 4 steps) to 70 s (24 atoms, 50 k-points, 5 steps) on 16 vCPUs, summing to 3.6 min.", "r²SCAN single point, 7 runs (spin-polarised): from 27 s (8 atoms, 1,500 k-points) to 81 s (24 atoms, 105 k-points, cell with vacuum) on 16 vCPUs (AMD EPYC), summing to 5.3 min.", "Together these used 3.2 vCPU-hours.", "These runs were for 4 cuts of its faces together."]}}